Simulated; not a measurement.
{"formula": "LaCuO3", "space_group": "Pbcm", "property": "large polarons", "method": {"name": "r²SCAN, by Fröhlich's model and Feynman's solution of it, from the band masses, the Born charges and the vibrations at Γ", "program": "dft", "known_error": "In our tests on six simple semiconductors and halides, the electrons' coupling lay within 20% of the value that follows from measurements in five (listed by Devreese, arXiv:cond-mat/0004497) and was half of it in CuCl (whose measured phonon we took from memory), and holes, edges of d or f bands and compounds of Pb, Bi or Po weren't tested."}, "notes": ["Masses are in electron masses, at the polar phonons' energy from each band edge, and α is the Fröhlich coupling. The model leaves out short-range forces, which can trap a carrier whatever its α.", "Here k is in the reciprocal vectors of the cell that is given.", "The remaining notes are on the crystal's structure and ground state.", "In our tests on oxides and fluorides of Cu or Ag that is beyond divalent, the gap in r²SCAN was typically 45 to 65% narrower than HSE06's, which may itself be too wide."], "caution": "Some of these results are doubtful; see the notes after them.", "structure": {"cell": {"a": 4.028, "b": 12.725, "c": 5.422}, "sites": [["La", "4d", 0.2406, 0.0858, 0.25], ["Cu", "4d", 0.4008, 0.826, 0.25], ["O", "4c", 0.3856, 0.25, 0], ["O", "8e", 0.2464, 0.5848, 0.5175]], "relaxed_in": "r²SCAN", "starting_structure": "a calculated one from the Alexandria database"}, "values": {"electron_frohlich_coupling": 2.88, "electron_polaron_binding_meV": 139, "electron_polaron_mass_m_e": 5.4, "hole_frohlich_coupling": null, "hole_polaron_binding_meV": null, "hole_polaron_mass_m_e": null, "mean_longitudinal_polar_phonon_meV": 46}, "ground_state": {"method": "r²SCAN", "program": "dft", "energy_above_hull_meV_per_atom": 23, "magnetic_order": "none"}, "notes_on_the_results": {"notes": ["ε∞ is 6.15 and ε₀ is 13.9, and 1/ε∞ − 1/ε₀, as a mean over directions, is 0.0933. The longitudinal polar modes that screen most lie between 25 and 83 meV. One mean stands for them only roughly.", "Electrons, at a point near k = (0, 0, 0.33): the conductivity mass is 2.7, and α uses ⟨√m⟩² = 2.9. Summed over the polar modes, α is 2.88, and with a mean phonon of 46 meV the length √(ħ/2mω) is 5.3 Å. The polaron is bound by 139 meV, and its mass is 5.4. With the band's anisotropy, the coupling adds to the polaron's mass, to first order, as α = 3.27 would in a round band. By direction and band, the masses run from about 1.2 to 8.2 or more, so one mass stands for them only roughly. So heavy a carrier, with so short a length, may really be a small polaron, which this model doesn't describe.", "Holes, at the zone-boundary point k = (0.5, 0, 0): the conductivity mass is 2.5, and α uses ⟨√m⟩² = 2.4. Summed over the polar modes, α is 2.64, and with a mean phonon of 46 meV the length √(ħ/2mω) is 5.8 Å. The polaron is bound by 127 meV, and its mass is 4.4. By direction and band, the masses run from about 1.2 to 4.2 or more, so one mass stands for them only roughly. So heavy a carrier, with so short a length, may really be a small polaron, which this model doesn't describe. None of these numbers for the holes counts as a value, since in r²SCAN another valley at Γ, or a flat stretch of the band, lies within 0.05 eV of their edge, and the model leaves that out.", "Each band within 0.12 eV of an edge is calculated out to 0.4 Å⁻¹ from it, and interpolated smoothly between the calculated directions. The conductivity mass is from the carriers' mean squared speed in those bands, by Boltzmann's weights. Their kT is set to two fifths of the phonons' energy, so that a parabolic band's current would be carried at that energy.", "For the coupling and the range of masses, a band is taken as a parabola in each direction, which understates α and the polaron's mass where it flattens further out. Where it doesn't reach the phonons' energy, the parabola is fitted where it comes nearest to that, and is rough. In the coupling, a split-off band counts by its Boltzmann factor at 300 K, or is left out if it's over 0.04 eV away and flat in some direction. A polaron's mass is the conductivity mass times the factor that Feynman's whole solution gives for the ellipsoid that best fits its band.", "With so narrow a calculated gap, ε∞ and a light band's mass can be far off, and the polarons' values with them.", "The remaining notes are on the crystal's structure and ground state.", "The crystal lies 23 meV per atom above another structure of this formula, a measured one (COD 1551940) in space group R-3c."]}, "run_times": {"this_property": ["r²SCAN DFPT Γ-point phonons, permittivity and Born charges with their ground state (20 atoms, 80 k-points, further k-points of its own for the field's response): 1.9 min on 16 vCPUs (Intel Xeon).", "r²SCAN single point with band energies, 2 runs (20 atoms, 40 k-points): 10 s (bands at 56 k-points) and 26 s (bands at 106 k-points) on 16 vCPUs (Intel Xeon).", "r²SCAN single point with band energies, 4 runs (20 atoms, 40 k-points): from 21 s (bands at 1 k-point) to 24 s (bands at 4 k-points) on 4 vCPUs (Intel Xeon), summing to 87 s.", "Together these used 46 vCPU-minutes."]}}